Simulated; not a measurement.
{"formula": "LaSc2Ag2In2", "space_group": "R-3m", "property": "relaxed structure and formation energy", "method": {"name": "r²SCAN", "program": "dft", "known_error": "On alloys and other crystals with few anions or none in our tests, it missed measured formation enthalpies by 0.05 eV per atom and volumes by 1.5% on average. Its competing phases and elements may have used any of our builds. Put on one zero, their energies agreed within 0.13 meV per atom in nine of ten, but about one magnetic run in fifty ended in another state."}, "notes": ["A learned potential took the relaxation's first steps, and DFT finished it. No distortion of lower symmetry was looked for, except any that an order of spins or orbitals brings, so the crystal may be unstable against one.", "The hull is built from a list of measured and predicted phases of these elements, in the same method. Most of those were relaxed by a learned potential and then loosely by DFT, which in a few left the potential's cell as it was.", "In our tests the cohesive energies of 22 transition metals missed by 0.4 eV per atom on average, and a compound carries its elements' errors in proportion.", "The states at the Fermi level are averaged over about 0.1 eV.", "Our list of phases has no other structure of this formula, so none was compared."], "values": {"formation_energy_eV_per_atom": -0.399, "energy_above_hull_meV_per_atom": 79, "cohesive_energy_eV_per_atom": 3.62, "band_gap_eV": 0.0, "states_at_fermi_level_per_eV_per_atom": 0.63, "unenhanced_sommerfeld_coefficient_mJ_per_K2_per_mol_of_atoms": 1.5, "density_g_per_cm3": 6.59, "volume_Å3_per_atom": 24.27, "magnetic_order": "none", "dimensions_of_bonding": 3, "is_polar": false, "nearest_neighbours_Å": {"Sc–Ag": 2.83, "Ag–In": 2.85, "La–In": 3.42}, "neighbours": {"La": "6 In at 3.42 Å, 2 Sc at 3.59 Å and 6 Ag at 3.95 Å", "Sc": "3 Ag at 2.83 Å, 4 In (1 at 3.09 and 3 at 3.13 Å), 3 Sc at 3.15 Å and 1 La at 3.59 Å [3 more Ag at 3.57 Å]", "Ag": "3 Sc at 2.83 Å, 3 In at 2.85 Å, 1 Ag at 3.05 Å and 3 La at 3.95 Å [3 more Sc at 3.57 Å]", "In": "3 Ag at 2.85 Å, 4 Sc (1 at 3.09 and 3 at 3.13 Å) and 3 La at 3.42 Å"}, "lowest_mixture_of_other_formulas": [{"formula": "LaAgIn", "space_group": "Imm2", "share_of_atoms": 0.429, "formation_energy_eV_per_atom": -0.546, "structure_is_from": "Alexandria"}, {"formula": "ScAg2", "space_group": "I4/mmm", "share_of_atoms": 0.214, "formation_energy_eV_per_atom": -0.292, "structure_is_from": "the Materials Project"}, {"formula": "Sc2In", "space_group": "P6_3/mmc", "share_of_atoms": 0.214, "formation_energy_eV_per_atom": -0.477, "structure_is_from": "the Materials Project"}, {"formula": "ScIn", "space_group": "P4/mmm", "share_of_atoms": 0.143, "formation_energy_eV_per_atom": -0.556, "structure_is_from": "the Materials Project"}], "energy_above_that_mixture_meV_per_atom": 79}, "structure": {"cell": {"a": 4.737, "c": 26.227}, "sites": [["La", "3a", 0, 0, 0], ["Sc", "6c", 0, 0, 0.137], ["Ag", "6c", 0, 0, 0.4419], ["In", "6c", 0, 0, 0.2548]], "relaxed_in": "r²SCAN", "before_relaxation": {"source": "a calculated one from the Alexandria database", "space_group": "R-3m", "cell": {"a": 4.78, "c": 25.892}, "sites": [["La", "3a", 0, 0, 0], ["Sc", "6c", 0, 0, 0.136], ["Ag", "6c", 0, 0, 0.4402], ["In", "6c", 0, 0, 0.2559]]}}, "notes_on_the_results": {"notes": ["The formation energy is relative to double hcp La, hcp Sc (ferromagnetic in r²SCAN, unlike the real metal; the moments lower that metal by about 40 meV per Sc atom), fcc Ag and tetragonal In.", "No lower state came from starting with parallel or opposed spins. The first, coarse run had moments, which died in the relaxation."]}, "run_times": {"relaxation_and_ground_state": ["The learned potential PET-MAD, first guess at the structure, which DFT may not use (7 atoms): 9 s on 4 vCPUs (Intel Xeon).", "r²SCAN single point, 8 runs: from 12 s (7 atoms, 242 k-points, light settings) to 39 s (14 atoms, 121 k-points, spin-polarised, light settings) on 4 vCPUs (Intel Xeon), summing to 3.0 min.", "r²SCAN single point, 2 runs (14 atoms, 128 k-points, spin-polarised, light settings): 26 to 32 s each on 16 vCPUs (Intel Xeon).", "r²SCAN relaxation, 2 runs (7 atoms, 256 k-points, spin-polarised, 6 steps): 18 to 34 s each on 16 vCPUs.", "r²SCAN single point with band energies (7 atoms, 338 k-points, bands at 154 k-points): 13 s on 16 vCPUs (Intel Xeon).", "Together these used 46 vCPU-minutes."]}}